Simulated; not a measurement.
{"formula": "Cd3MnTe4", "space_group": "Pmm2", "property": "refractive index and optical absorption", "method": {"name": "r²SCAN+rVV10 by independent particles, moved to HSE06's gap, without excitons, local fields, phonons or spin–orbit coupling", "program": "dft", "known_error": "We have no test on magnets, and in our tests on 54 other crystals with direct gaps over 1.2 eV, it missed the refractive index measured below the gap by 3% on average."}, "notes": ["In a magnet one shift for all transitions is crude, and those within an ion's own shell, which colour many such crystals, are missing.", "The onsets share the error of HSE06's gap. In our tests on eight chalcogenides of divalent manganese, HSE06 missed the measured gap by 0.3 eV on average, and was about 1 eV too narrow in the one oxide.", "The remaining notes are on the crystal's structure and ground state.", "Without a U, the gap in r²SCAN+rVV10 of a compound with moments on an open d shell can be several times too narrow.", "With spin–orbit coupling a gap in r²SCAN+rVV10 is usually too narrow, so it needn't be nearer the real one than the gap without.", "r²SCAN+rVV10 can choose the wrong magnetic order, or give one to a crystal that really has none."], "caution": "Some of these results are doubtful; see the notes after them.", "structure": {"cell": {"a": 4.567, "b": 9.132, "c": 6.451}, "sites": [["Cd", "1a", 0, 0, 0], ["Cd", "2h", 0.5, 0.2545, 0.4976], ["Mn", "1b", 0, 0.5, 0.9946], ["Te", "1c", 0.5, 0, 0.744], ["Te", "1d", 0.5, 0.5, 0.7641], ["Te", "2g", 0, 0.2581, 0.2409]], "relaxed_in": "r²SCAN+rVV10", "starting_structure": "a calculated one from the Materials Project"}, "values": {"refractive_index_at_long_wavelengths": 2.64, "electronic_permittivity": 6.99, "refractive_index_at_589_nm": 3.08, "refractive_index_at_589_nm_by_polarisation": {"along a": 3.09, "along b": 3.07, "along c": 3.08}, "birefringence_at_long_wavelengths": 0.006, "birefringence_at_589_nm": 0.015, "abbe_number": null, "onset_of_direct_absorption_at_1_per_μm_eV": 2.05, "onset_above_band_gap_eV": 0.05, "onset_of_direct_absorption_at_10_per_μm_eV": 2.84, "direct_absorption_at_589_nm_per_μm": 2.1, "efficiency_of_an_ideal_solar_cell_0.5_μm_thick_by_direct_absorption_percent": 21.1}, "ground_state": {"method": "r²SCAN+rVV10", "program": "dft", "energy_above_hull_meV_per_atom": 9, "magnetic_order": "antiferromagnetic"}, "notes_on_the_results": {"notes": ["Every transition is moved up by 0.42 eV, which makes the least direct gap 2.01 eV, as in HSE06. That is also its band gap.", "The transition across r²SCAN+rVV10's least direct gap is allowed: its Kane energy 2|p|²/m is 3.07 eV, as a mean over polarisations (0.00 along a, 9.2 along b and 0.00 along c). Another strong transition lies only 0.04 eV higher, and isn't counted.", "The polarisations' onsets lie close together: their spread, from where one reaches 1 per μm to where all do, is 0.04 eV.", "Up to 9 eV, the mean ε₂, smoothed by 0.1 eV, has peaks of 9.4 at 4.3 eV and 11 at 5.6 eV.", "Light of 589 nm lies above the direct gap, so the index there is the real part of a complex one, which we haven't tested and which can change fast with the wavelength. The mean index rises by 0.2292 from 656 to 486 nm, for an Abbe number of 9.1, which doesn't count, since the crystal absorbs at or near those wavelengths.", "Sunlight (AM1.5G) offers 14.4 mA/cm² above the band gap of 2.01 eV, of which a film 500 nm thick on a mirror, with no reflection at its front, absorbs 13.4. With only the radiative loss of a perfect absorber with that gap, a film's efficiency would be 21.1%.", "Spin–orbit coupling, which is left out, narrows the band gap by an estimated 0.20 eV, and may move the onsets by as much. The absorption at 589 nm could then be much stronger.", "The remaining notes are on the crystal's structure and ground state.", "The ground state's band edges weren't searched for again with spin–orbit coupling, so its gap with that may be too wide."]}, "run_times": {"this_property": ["HSE06 single point with band energies (16 atoms, 24 k-points, bands at 2 k-points, spin-polarised): 50 s on 32 vCPUs (AMD EPYC).", "PBEsol+U single point (16 atoms, 9 k-points, spin-polarised): 8 s on 4 vCPUs (Intel Xeon 6975P-C).", "HSE06 single point (16 atoms, 24 k-points, spin-polarised): 39 s on 32 vCPUs (Intel Xeon).", "r²SCAN+rVV10 single point with independent-particle optics (16 atoms, 64 k-points, 242 bands, k·p interpolation between the k-points, spin-polarised): 4.1 min on 16 vCPUs (Intel Xeon).", "r²SCAN+rVV10 single point with independent-particle optics (16 atoms, 64 k-points, 1 k-point for the optics, 42 empty bands, spin-polarised): 2.0 min on 16 vCPUs (Intel Xeon).", "Together these used 2.4 vCPU-hours."]}}